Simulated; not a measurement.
{"formula": "Na2Sc2ZrSe6", "space_group": "C2/m", "property": "electric field gradients and quadrupole couplings", "method": {"name": "r²SCAN+rVV10", "program": "dft", "known_error": "In our tests on 74 crystals, 83 quadrupole couplings of various elements lay typically 10% from the measured ones, and within 25% four times in five, though small ones can be far off."}, "notes": ["The gradients are for atoms at rest. Vzz is the tensor's principal value of largest size. A coupling is the size of eQVzz/h, for the isotope's tabulated quadrupole moment Q (Stone, IAEA, INDC(NDS)-0833, 2021). A site's number counts its element's sites in the structure's order.", "The remaining notes are on the crystal's structure and ground state.", "The gap in r²SCAN+rVV10 is typically 20 to 30% too narrow, by our tests."], "caution": "Some of these results are doubtful; see the notes after them.", "structure": {"cell": {"a": 6.696, "b": 11.592, "c": 7.264, "beta": 107.98}, "sites": [["Na", "4g", 0, 0.1669, 0], ["Sc", "4h", 0, 0.3329, 0.5], ["Zr", "2c", 0, 0, 0.5], ["Se", "4i", 0.2591, 0, 0.2792], ["Se", "8j", 0.2405, 0.1652, 0.7215]], "relaxed_in": "r²SCAN+rVV10", "starting_structure": "a calculated one from the Alexandria database"}, "values": {"sites": {"Na": {"Vzz_1e21_V_per_m2": -0.187, "asymmetry": 0.14, "Vzz_axis": "at 45° to its shortest bond (to Se)", "isotope": "23Na", "quadrupole_coupling_size_MHz": 0.47, "highest_NQR_line_MHz": 0.236}, "Sc": {"Vzz_1e21_V_per_m2": -0.4, "asymmetry": 0.77, "isotope": "45Sc", "quadrupole_coupling_size_MHz": 2.12, "highest_NQR_line_MHz": 0.426}, "Zr": {"Vzz_1e21_V_per_m2": -1.06, "asymmetry": 0.55, "isotope": "91Zr", "quadrupole_coupling_size_MHz": 4.5, "highest_NQR_line_MHz": 1.28}, "Se1": {"Vzz_1e21_V_per_m2": -0.47, "asymmetry": 0.94}, "Se2": {"Vzz_1e21_V_per_m2": -0.98, "asymmetry": 0.48}}}, "ground_state": {"method": "r²SCAN+rVV10", "program": "dft", "energy_above_hull_meV_per_atom": 6, "magnetic_order": "none"}, "notes_on_the_results": {"notes": ["Where the asymmetry is near 1, Vzz's sign and axis say little."]}, "run_times": {"this_property": ["r²SCAN+rVV10 single point with electric field gradients (11 atoms, 180 k-points): 17 s on 16 vCPUs (Intel Xeon)."]}}